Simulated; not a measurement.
{"formula": "SrZr4(PO4)6", "space_group": "R-3", "property": "point defect", "of": {"defect": "Sr on Zr's site", "site": ["Zr", "6c", 0, 0, 0.1496]}, "method": {"name": "HSE06 supercell at one k-point, with the atoms held where r²SCAN left them after a search in PBEsol, and corrected for its size", "program": "VASP 6.6.1, with our DFT code for the band gap and the permittivities, and pydefect 0.10.1 for the correction", "known_error": "This sort of defect wasn't checked systematically, but donors' levels deeper than 0.1 eV were 0.3 eV from measured ones on average, and anion vacancies' 0.5 eV; it binds localised holes less deeply than our study in r²SCAN, by up to 2 eV in the widest gaps."}, "notes": ["Only the nearest neighbours are listed, so longer bonds may be left out.", "The remaining notes are on the crystal's structure and ground state.", "The gap in r²SCAN is typically 20 to 30% too narrow, by our tests."], "caution": "Some of these results are doubtful; see the notes after them.", "structure": {"cell": {"a": 8.738, "c": 23.458}, "sites": [["Sr", "3a", 0, 0, 0], ["Zr", "6c", 0, 0, 0.1496], ["Zr", "6c", 0, 0, 0.3559], ["P", "18f", 0.0083, 0.2907, 0.7476], ["O", "18f", 0.0025, 0.1822, 0.0881], ["O", "18f", 0.0035, 0.8086, 0.1972], ["O", "18f", 0.0568, 0.2201, 0.4029], ["O", "18f", 0.0652, 0.2187, 0.6975]], "relaxed_in": "r²SCAN", "starting_structure": "a calculated one from the Materials Project"}, "values": {"host_band_gap_eV": 6.41, "stable_charges": [0, -1, -2], "further_charges_may_be_stable": true, "transition_levels": [{"charges": "0/-1", "above_valence_band_eV": null, "below_conduction_band_eV": null}, {"charges": "-1/-2", "above_valence_band_eV": 1.34, "below_conduction_band_eV": 5.07}]}, "ground_state": {"method": "r²SCAN", "program": "our DFT code", "energy_above_hull_meV_per_atom": 0, "magnetic_order": "none"}, "notes_on_the_results": {"notes": ["Charges from +2 to −2 were calculated, in a supercell of 105 atoms whose images lie 9.3 Å apart. There, at one mean-value k-point, away from Γ, VASP relaxed 20 defect structures with PBEsol, and then, with r²SCAN, the best at each charge that the defect held. A relaxation stops, often at its first step in the second functional, once it is predicted to gain under 4 meV more in the first or 8 meV in the second, and that gain is counted. One that runs out of steps may have up to 50 meV left. The size correction (after Kumagai and Oba) uses a static permittivity of 8.9 to 11.9 by axis. Of two sites it is on the one that is lowest at a charge of −2, by 0.38 eV in PBEsol. Its other charges were started only there, and on another site its levels may differ.", "VASP then ran HSE06 on two of the defect's structures and on the perfect cell, with the atoms held. Those are the states that were stable in r²SCAN or might become so, and the hybrid hasn't tested any other charge. The valence-band top is the perfect cell's highest level, moved by r²SCAN's step from its k-point to the true top, and the gap of 6.4 eV is HSE06's by our DFT code.", "As the Fermi level rises through the gap, the defect's charge goes from 0 to −1, then −2. (0/−1) isn't settled: at a charge of 0, a further hole may well be held like the one before it, but this method can't show by how much. (−1/−2) lies 1.34 eV above the valence-band top and 5.07 eV below the conduction-band bottom. It isn't known whether the defect can turn positive.", "Counting from the valence-band top, the study from r²SCAN's energies, in the same gap, has (0/−1) not settled; (−1/−2) at 2.29 eV. That study's energy at a charge of −1 isn't plain r²SCAN's, whose self-interaction tends to spread a carrier. The trapped hole's energy is taken from its orbital, as calculated in the same structure without that carrier.", "At a charge of −2, it has 6 O at 2.33 to 2.61 Å, where Zr had 6 O at 2.02 to 2.14 Å, and lies 0.5 Å off the site, and 2 O atoms have moved 1.1 Å away from the defect's site. At a charge of −1, with one unpaired electron and 90% of the atoms' spin on two O, it has 6 O at 2.40 to 2.58 Å, where Zr had 6 O at 2.02 to 2.14 Å, and lies 0.6 Å off the site, and 2 O atoms have moved 1.0 to 1.1 Å away from the defect's site.", "With self-interaction taken out, the study in r²SCAN traps a hole 2.29 eV from the valence-band top, at a charge of −1. Methods can differ by half an eV or more on such a carrier, even on one structure.", "HSE06 often makes so wide a gap too narrow, by a few tenths of an eV or, in the widest, by over 2 eV, so levels may lie further from one edge or both than is given, and one just inside the true gap may be missed."]}, "run_times": {"this_property": ["Our DFT code, r²SCAN single point (35 atoms, 25 k-points): 13 s on 4 vCPUs (AMD EPYC).", "Our DFT code, HSE06 single point with band energies (35 atoms, 16 k-points, bands at 1 k-point): 96 s on 16 vCPUs (AMD EPYC).", "Our DFT code, r²SCAN single point with band energies (35 atoms, 50 k-points, bands at 4 k-points): 13 s on 16 vCPUs (AMD EPYC).", "Our DFT code, r²SCAN DFPT Γ-point phonons, permittivity and Born charges with their ground state (35 atoms, 25 k-points, further k-points of its own for the field's response): 83 s on 16 vCPUs (AMD EPYC).", "pydefect, finite-size charge corrections, 31 runs: 2 to 5 s each on 4 vCPUs (AMD EPYC), summing to 1.8 min.", "Its runs, timed or not, include those on the perfect crystal, and the semilocal search for the defect's structures."]}}